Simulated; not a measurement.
{"formula": "MgZnS2", "space_group": "R3m", "property": "infrared spectrum", "method": {"name": "r²SCAN, from the harmonic vibrations at Γ and the Born charges", "program": "dft", "known_error": "In our tests of r²SCAN on 200 measured infrared and Raman lines of 41 crystals, half of the frequencies were within 1.6% and nine in ten within 7%, soft ones worst, but no intensity was compared with a measurement."}, "notes": ["By symmetry, the optical modes are 3A1 + 3E, seen in both Raman and infrared spectra.", "Only a few kinds of bond are examined in naming a mode's motion, so it may also stretch others.", "The lines are at their harmonic, transverse frequencies. Stability away from Γ wasn't calculated. Intensities are areas, averaged over directions and for a mole of the formula as it's written. A relative one has the largest as 100. Brackets give the direction of the field that is absorbed. Only the main shares of the kinetic energy are given.", "The remaining notes are on the crystal's structure and ground state.", "The gap in r²SCAN is typically 20 to 30% too narrow, by our tests."], "caution": "Some of these results are doubtful; see the notes after them.", "values": {"infrared_active_lines": 6, "strongest_line_cm-1": 364, "its_intensity_km_per_mol": 456, "total_intensity_km_per_mol": 1324, "highest_polar_longitudinal_frequency_cm-1": 415, "lines": [{"frequency_cm-1": 78, "symmetry": "E (⊥ c)", "relative_intensity": 0, "raman_active": true, "kinetic_energy": "S 42%, Zn 29%, Mg 28%"}, {"frequency_cm-1": 229, "symmetry": "A1 (∥ c)", "relative_intensity": 12, "raman_active": true, "kinetic_energy": "Zn 53%, S 32%", "motion": "stretches Zn–S"}, {"frequency_cm-1": 250, "symmetry": "E (⊥ c)", "relative_intensity": 91, "raman_active": true, "kinetic_energy": "S 72%, Zn 28%", "motion": "stretches Zn–S"}, {"frequency_cm-1": 316, "symmetry": "A1 (∥ c)", "relative_intensity": 26, "raman_active": true, "kinetic_energy": "S 90%", "motion": "stretches Zn–S"}, {"frequency_cm-1": 346, "symmetry": "A1 (∥ c)", "relative_intensity": 61, "raman_active": true, "kinetic_energy": "Mg 64%, S 36%", "motion": "stretches Mg–S"}, {"frequency_cm-1": 364, "symmetry": "E (⊥ c)", "relative_intensity": 100, "raman_active": true, "kinetic_energy": "Mg 56%, S 44%", "motion": "stretches Mg–S"}]}, "structure": {"cell": {"a": 3.904, "c": 19.182}, "sites": [["Mg", "3a", 0, 0, 0], ["Zn", "3a", 0, 0, 0.4997], ["S", "3a", 0, 0, 0.378], ["S", "3a", 0, 0, 0.8721]], "relaxed_in": "r²SCAN", "starting_structure": "a calculated one from the Alexandria database"}, "ground_state": {"method": "r²SCAN", "program": "dft", "energy_above_hull_meV_per_atom": 34, "magnetic_order": "none"}, "notes_on_the_results": {"notes": ["The second strongest line, at 250 cm⁻¹, is 91% as strong as the strongest, so a small error could make them change places.", "The Born charges, as means over directions and each element's atoms, are 1.92 for Mg, 1.99 for Zn and −1.95 for S."]}, "run_times": {"this_property": ["r²SCAN DFPT Γ-point phonons, permittivity and Born charges with their ground state (4 atoms, 108 k-points, 256-point k-mesh for the density and further k-points of its own for the field's response): 33 s on 4 vCPUs (Intel Xeon)."]}}